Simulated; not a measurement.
{"material": "amorphous Zn₄₂Sn₂₇W₁₈Si₁₃ oxide", "nominal_atomic_percent": {"O": 63.77, "Si": 4.71, "Sn": 9.78, "W": 6.52, "Zn": 15.22}, "how_its_cells_were_made": "The learned potential PET-MAD-S 1.6 cooled 6 melts of about 99 atoms (starting temperature 3200 to 3800 K) at 71 to 84 K/ps, with its pressure corrected to DFT's, to 45% of their starting temperature, and then to 300 K in a few ps. VASP, in r²SCAN+rVV10 without spin, then relaxed each glass's atoms and volume at 0 K. Springs kept the hot anions from pairing. So fast a quench leaves more disorder than a real glass has, and the composition may really crystallise or unmix.", "cell": "Number 5 of 6. One cell's values scatter about the glass's.", "atoms_in_the_cell": {"O": 63, "Si": 5, "Sn": 10, "W": 6, "Zn": 15}, "structure": {"method": "A learned potential's quench, last relaxed in r²SCAN+rVV10 by our DFT code.", "cubic_cell_side_angstrom": 10.889, "positions_angstrom": {"O": [[4.38, 4.83, 9.69], [6.53, 4.74, 3.22], [1.81, 0.57, 2.61], [7.67, 6.51, 6.5], [7.98, 2.68, 10.78], [6.09, 3.13, 5.4], [7.31, 1.55, 8.69], [0.44, 4.23, 4.29], [8.0, 9.1, 6.37], [8.57, 4.19, 4.9], [8.91, 9.42, 1.71], [10.52, 6.07, 8.04], [10.52, 8.5, 7.03], [0.98, 10.4, 5.72], [9.84, 6.91, 1.45], [6.18, 9.39, 7.89], [2.38, 6.93, 8.24], [2.2, 1.29, 7.91], [5.04, 1.19, 4.0], [8.49, 9.79, 9.28], [2.95, 2.48, 1.35], [2.26, 6.05, 4.72], [3.79, 3.85, 3.59], [9.77, 9.63, 4.56], [1.2, 5.8, 2.25], [5.73, 8.31, 5.06], [9.76, 2.78, 8.08], [5.66, 2.71, 0.99], [7.36, 0.33, 0.81], [4.59, 1.19, 6.64], [2.79, 7.85, 0.6], [9.44, 4.65, 10.07], [9.85, 1.43, 4.16], [7.65, 2.53, 3.2], [3.28, 9.81, 7.89], [8.08, 7.23, 3.75], [4.15, 9.58, 2.16], [4.42, 2.14, 9.51], [10.63, 6.76, 4.36], [6.86, 5.45, 0.39], [7.73, 7.2, 9.45], [5.15, 10.57, 10.17], [5.38, 6.93, 7.72], [4.99, 7.71, 10.16], [10.86, 8.34, 10.19], [1.06, 5.68, 10.57], [5.12, 5.93, 5.01], [9.16, 4.35, 1.93], [3.4, 9.89, 4.72], [2.32, 1.75, 4.96], [6.98, 10.18, 3.29], [3.67, 4.09, 6.52], [7.02, 0.69, 5.78], [6.45, 8.76, 1.05], [2.24, 0.21, 10.79], [4.81, 6.86, 2.22], [0.76, 8.67, 2.47], [7.16, 4.41, 8.47], [9.63, 0.19, 6.82], [0.36, 2.78, 1.95], [1.71, 4.12, 8.2], [10.57, 0.47, 0.65], [0.97, 2.58, 10.3]], "Si": [[0.87, 5.71, 3.84], [7.15, 3.67, 4.29], [10.38, 9.79, 6.13], [7.37, 9.94, 1.75], [5.66, 1.55, 5.5]], "Sn": [[3.47, 0.36, 9.25], [7.25, 3.82, 1.51], [2.83, 0.17, 6.26], [3.3, 1.89, 3.22], [7.81, 10.78, 7.6], [6.24, 1.37, 10.44], [9.83, 3.22, 3.44], [9.71, 8.18, 3.13], [6.05, 5.95, 9.44], [0.83, 7.42, 0.87]], "W": [[3.7, 4.94, 5.0], [1.19, 5.74, 8.73], [8.51, 3.45, 9.16], [4.5, 8.16, 1.09], [1.14, 1.44, 0.79], [6.62, 7.96, 6.57]], "Zn": [[8.52, 6.52, 0.2], [5.18, 9.93, 3.97], [3.78, 3.53, 8.31], [0.69, 0.84, 4.3], [9.74, 9.84, 10.78], [6.3, 6.72, 3.52], [0.7, 2.34, 8.32], [4.06, 3.55, 0.22], [3.95, 8.1, 8.36], [8.36, 0.22, 4.36], [2.25, 9.57, 3.22], [9.59, 8.01, 8.59], [0.01, 4.49, 0.95], [8.96, 6.11, 5.17], [6.7, 9.0, 9.81]]}}, "density": {"method": "The volume that VASP's r²SCAN+rVV10 gave after the learned potential's quench.", "known_error": "It was 4% from the measured density (root mean square) in 45 oxide glasses and dense films.", "g_per_cm3": 5.68}, "thermal_conductivity": {"method": "Calculated by the harmonic theory of Allen and Feldman, in r²SCAN+rVV10 without spin, by our plane-wave PAW DFT code. That relaxed the cell's atoms again at its volume, to 0.003 eV/Å, and found its force constants by perturbation theory, at 500 eV and Γ. They were interpolated to 4×4×4 wavevectors, with the long-ranged forces of the Born charges. A mode's diffusivity sums its couplings to the others by the heat flux, and we gave that sum's delta function a Gaussian's standard deviation of 1.1 meV, which is four spacings of the lower half of the modes. The modes have Bose–Einstein statistics, and the structure is frozen at every temperature. Anharmonicity, the long free paths of sound waves, any electrons' heat and a film's interfaces are left out.", "known_error": "It usually reads low, and it failed its check on films. For about 55 bulk oxide glasses at room temperature, it gave a median 0.8 of the measured value, and 0.65 to 1.1 for eight in ten. About a quarter of those were measured as diffusivities, which we multiplied by our own heat capacities. For 19 oxide and nitride films the median was 0.8 too, but that range was 0.5 to 1.6, and it predicted the changes between one laboratory's films no better than assuming none. In–Zn and In–Ga–Zn oxides read 0.45 to 0.75, and no oxide of Hf or Zr could be checked. Other temperatures are nearly unchecked, and the cold values can be much lower still, as Si₃N₄'s was at 100 K.", "at_300_k_w_per_m_k": 0.616, "along_x_y_and_z_at_300_k_w_per_m_k": [0.718, 0.58, 0.551], "by_temperature_w_per_m_k": {"100 K": 0.361, "150 K": 0.467, "200 K": 0.535, "250 K": 0.583, "300 K": 0.616, "400 K": 0.659, "500 K": 0.683, "600 K": 0.698}}, "dielectric_response": {"method": "Perturbation theory in r²SCAN+rVV10 by our DFT code, on a shifted 2×2×2 mesh, with the ions' part from the harmonic modes at Γ. One soft mode can dominate that part in a cell.", "known_error": "These weren't themselves checked against measurements. In 356 oxide cells both constants were a median 2% above those of a method in VASP, whose static constant erred by about 25% against measured oxides. That one was 1.6 to 1.8 times too high for five of nine films with much La or Zr, and only 0.4 to 0.6 of the four highest measured constants, those of Nb₂O₅, SrTa₂O₆, LaLuO₃ and a bismuth borate.", "electronic_dielectric_constant": 3.64, "static_dielectric_constant": 11.8, "mean_born_charges_e": {"O": -1.91, "Si": 3.33, "Sn": 4.0, "W": 4.94, "Zn": 2.25}}, "run_times": ["r²SCAN+rVV10 relaxation, perturbation theory with a field and Allen–Feldman sums in our DFT code (99 atoms): 579 s on 16 vCPUs (AMD EPYC)."]}